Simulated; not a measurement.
{"formula": "Ba2ZnAs2", "space_group": "Cmc2_1", "property": "Bader charges", "method": {"name": "r²SCAN+rVV10, with Bader's analysis of the density", "program": "our DFT code", "known_error": "In our tests on over 100 crystals, our DFT code's and VASP's mean charges of an element differed by 0.01 e in the median, and by about 0.3 e at most, in perchlorates, where our DFT code's match a calculation with all the electrons."}, "notes": ["Sites are numbered by element in the order of the structure's list, and are given only where an element's atoms differ by 0.05 e or more.", "A Bader charge is not an oxidation state: in a salt it's usually smaller, and in an alloy it also counts how the atoms share the space.", "Our own script averages the atoms' charges, and gives any maximum of the density on a bond between two like atoms of a non-metal or metalloid to those atoms."], "caution": "The crystal's structure or ground state is in some doubt; see the notes after the results.", "structure": {"cell": {"a": 4.396, "b": 18.194, "c": 7.888}, "sites": [["Ba", "4a", 0, 0.029, 0], ["Ba", "4a", 0, 0.2094, 0.316], ["Zn", "4a", 0, 0.3837, 0.098], ["As", "4a", 0, 0.1607, 0.7201], ["As", "4a", 0, 0.4258, 0.799]], "relaxed_in": "r²SCAN+rVV10", "starting_structure": "a calculated one from the Alexandria database"}, "values": {"mean_charges_e": {"Ba": 1.31, "Zn": 0.31, "As": -1.47}, "charges_of_unlike_sites_e": {"As1": -1.4, "As2": -1.54}, "mean_basin_volumes_Å3": {"Ba": 29.5, "Zn": 19.2, "As": 39.7}}, "ground_state": {"method": "r²SCAN+rVV10", "program": "our DFT code", "energy_above_hull_meV_per_atom": 38, "magnetic_order": "none"}, "notes_on_the_results": {"notes": ["The remaining notes are on the crystal's structure and ground state.", "The crystal lies 38 meV per atom above another structure of this formula, a measured one (COD 4315625) in space group Ibam.", "In r²SCAN+rVV10, a gap as narrow as this crystal's is often half the real one, or less."]}, "run_times": {"this_property": ["Our DFT code, r²SCAN+rVV10 single point with Bader charges (10 atoms, 120 k-points): 49 s on 4 vCPUs (AMD EPYC)."]}}